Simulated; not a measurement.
{"material": "amorphous Si₂₁Te₇₉", "nominal_atomic_percent": {"Si": 21.0, "Te": 79.0}, "how_its_cells_were_made": "A learned potential (a NEP) cooled 6 melts of about 100 atoms (starting temperature 1200 K) at 0.7 K/ps, under 0.3 GPa, and another, PET-MAD, annealed them. VASP, in r²SCAN+rVV10 without spin, then relaxed each glass's atoms and volume at 0 K. The melts were cooled under a load, which was chosen to bring six trial glasses near their measured densities. So fast a quench leaves more disorder than a real glass has, and the composition may really crystallise or unmix.", "cell": "Number 2 of 6. One cell's values scatter about the glass's.", "atoms_in_the_cell": {"Si": 21, "Te": 79}, "structure": {"method": "A learned potential's quench, last relaxed in r²SCAN+rVV10 by our DFT code.", "cubic_cell_side_angstrom": 15.374, "positions_angstrom": {"Si": [[6.35, 5.9, 10.35], [3.26, 9.5, 1.04], [11.91, 6.04, 4.3], [3.49, 11.13, 14.71], [7.07, 4.36, 7.03], [15.16, 3.79, 4.11], [12.34, 7.25, 13.51], [6.45, 13.2, 13.92], [7.98, 0.68, 11.93], [2.08, 9.14, 8.78], [2.41, 6.2, 10.15], [2.45, 11.97, 6.45], [0.35, 11.01, 3.55], [0.18, 1.44, 6.91], [9.55, 13.58, 1.38], [12.49, 4.33, 11.92], [10.53, 8.02, 1.32], [3.32, 5.54, 1.53], [0.51, 2.93, 10.77], [0.22, 11.62, 6.98], [12.81, 14.65, 0.06]], "Te": [[13.54, 12.2, 3.07], [7.07, 13.13, 1.02], [8.33, 13.55, 12.28], [3.27, 8.46, 10.93], [8.97, 7.74, 8.24], [11.54, 1.33, 14.88], [11.27, 12.66, 15.15], [1.87, 0.93, 11.54], [10.99, 5.34, 6.56], [6.62, 7.88, 2.54], [14.43, 6.23, 4.32], [6.88, 12.41, 9.11], [8.64, 9.47, 0.45], [4.41, 14.67, 13.56], [3.42, 7.35, 15.1], [9.76, 9.97, 13.25], [12.14, 13.59, 10.62], [9.99, 1.46, 10.61], [1.5, 10.77, 13.17], [6.82, 11.74, 6.39], [6.69, 0.11, 8.13], [14.44, 14.05, 13.5], [13.05, 6.01, 10.08], [9.96, 7.22, 12.58], [4.79, 9.92, 3.03], [1.24, 3.27, 8.37], [2.4, 12.45, 3.95], [0.85, 0.78, 14.08], [2.6, 6.45, 3.7], [6.71, 8.36, 9.87], [7.6, 1.79, 14.18], [3.27, 13.97, 7.78], [6.0, 14.03, 5.07], [10.01, 0.66, 1.86], [5.64, 10.81, 13.41], [0.4, 10.94, 9.41], [1.19, 5.04, 12.03], [12.46, 9.97, 8.46], [11.45, 4.35, 2.47], [5.52, 6.29, 6.42], [10.29, 13.7, 5.46], [9.91, 10.28, 7.52], [8.89, 3.92, 5.34], [12.7, 8.61, 0.23], [8.22, 4.54, 9.29], [9.55, 5.73, 1.04], [0.78, 9.34, 1.68], [13.33, 5.05, 14.18], [2.37, 3.23, 0.94], [5.71, 4.62, 1.33], [7.53, 7.76, 5.24], [14.56, 15.16, 8.51], [11.05, 8.38, 3.79], [3.66, 9.82, 6.93], [14.95, 9.64, 5.53], [9.65, 11.98, 3.39], [6.37, 5.71, 12.88], [12.07, 10.9, 11.08], [13.62, 2.39, 5.55], [3.45, 13.39, 0.44], [5.36, 3.14, 13.28], [2.23, 3.69, 4.8], [13.92, 8.06, 11.69], [10.08, 4.0, 12.41], [1.07, 6.93, 8.13], [4.19, 12.4, 9.87], [14.2, 14.78, 2.21], [8.33, 0.11, 4.44], [15.21, 11.72, 15.13], [14.0, 13.47, 6.4], [1.92, 0.73, 5.29], [5.86, 1.19, 10.61], [15.07, 3.08, 1.63], [4.32, 4.67, 9.45], [10.04, 14.42, 9.02], [13.52, 2.14, 11.2], [5.5, 2.35, 6.85], [5.83, 0.87, 2.63], [5.69, 3.32, 3.84]]}}, "density": {"method": "The volume that VASP's r²SCAN+rVV10 gave after the learned potential's quench.", "known_error": "It was about 4% under the measured density in 32 chalcogenide glasses and films.", "g_per_cm3": 4.88}, "thermal_conductivity": {"method": "Calculated by the harmonic theory of Allen and Feldman, in r²SCAN+rVV10 without spin, by our plane-wave PAW DFT code. That relaxed the cell's atoms again at its volume, to 0.003 eV/Å, and found its force constants by perturbation theory, at 300 eV and Γ. They were interpolated to 4×4×4 wavevectors. The long-ranged forces of the Born charges are left out in this cell, where the filled and empty levels at that k-point, which may be a defect's, lie within 0.5 eV, and the levels there are smeared by 0.05 eV. A mode's diffusivity sums its couplings to the others by the heat flux, and we gave that sum's delta function a Gaussian's standard deviation of 0.29 meV, which is four spacings of the lower half of the modes. The modes have Bose–Einstein statistics, and the structure is frozen at every temperature. Anharmonicity, the long free paths of sound waves, any electrons' heat and a film's interfaces are left out.", "known_error": "It usually reads low, and it failed its check on changes. For about 35 chalcogenide glasses and films at room temperature, it gave a median of about 0.75 of the measured value, and 0.6 to 1.15 for eight in ten. Most bulk selenides read about 0.7, as did Ge₂Sb₂Te₅, the best-measured film, while one laboratory's films and two Te-rich glasses mostly read high. It followed the changes among bulk Ge–Ga–Se glasses, but among like tellurides it did worse than assuming none. Other temperatures are unchecked, and many such glasses soften or crystallise below 600 K.", "at_300_k_w_per_m_k": 0.113, "along_x_y_and_z_at_300_k_w_per_m_k": [0.119, 0.117, 0.104], "by_temperature_w_per_m_k": {"100 K": 0.106, "150 K": 0.11, "200 K": 0.112, "250 K": 0.113, "300 K": 0.113, "400 K": 0.114, "500 K": 0.114, "600 K": 0.115}}, "run_times": ["r²SCAN+rVV10 relaxation, perturbation theory and Allen–Feldman sums in our DFT code (100 atoms): 3,150 s on 16 vCPUs (AMD EPYC)."]}